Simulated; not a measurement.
{"material": "amorphous Sr₀.₆Ti₀.₄O₁.₄ on GaN", "family": "amorphous insulators on GaN and silicon carbide", "design": {"channel": "GaN", "host": "Sr", "guest": "Ti", "share": 0.4, "nitrogen": 0}, "what": "one periodic stack of amorphous Sr₀.₆Ti₀.₄O₁.₄ and GaN(0001), with two interfaces", "formula": "Ga120Sr27Ti18H18N120O72", "method": "Quenched from the melt with the learned potential PET-MAD, and partly relaxed in r²SCAN with the channel's inner planes held. The barriers use this stack's line-up, HSE06 edges for the channel, and dielectric-dependent PBE0 edges for the vibrating glass. The channel is two mirrored halves, whose backs are capped with hydrogen and face each other across a gap.", "check_against_measurements": {"summary": "Barriers for holes were compared with 18 photoemission values from three groups, mostly of simple oxides on GaN. A change of insulator within one group's values was 0.63 eV off, against 1.03 eV for predicting no change, but among the metal oxides alone it was hardly better than predicting no change. Barriers for electrons failed the same check (1.6 eV off, no better than no change), and oxynitrides, the interface's own dipole and the other properties are unchecked.", "properties": {"barrier for holes": {"bar": "missed, with an error in a change of 0.63 eV, where 0.5 was allowed and predicting no change gives 1.03", "least_change_taken_as_resolved": "0.65 eV"}}, "failed": {"barrier for electrons": "an error in a change of 1.63 eV, against a bar of 0.50 and 1.60 for predicting no change"}}, "known_limit": "Against 12 measured cases on GaN and SiC, ten of this method's conduction edges were within about 0.8 eV, as often high as low. MgO's was about 3 eV too low, and that of an oxide of Al and Ti 1.5 eV too high. So a change in the barrier for electrons between insulators was no better than predicting none.", "caveats": ["By our own rule, a cell is partly crystallised if its cations' strongest Bragg peak is over half a perfect crystal's. Glassy ones have 0.15 to 0.4 of it, and some lie between.", "The hybrid's gaps of these glasses can miss those of real films by about 2 eV either way. Silica's is 9.9 eV against a measured 8.9 (Afanas'ev and Stesmans, 2000), and MgO's barriers on GaN are 2.3 eV for holes and 0.1 for electrons, against a measured 1.2 and 2.8 (Supardan and colleagues, 2019)."], "quench_ps": 13.8, "partly_crystallised": false, "strongest_bragg_peak_of_the_cations": 0.244, "barriers_ev": {"electrons": 2.677, "holes": 0.007}, "r2scan_gap_at_one_k_point_ev": 1.211, "largest_force_left_ev_angstrom": 0.138, "structure_from_learned_potential": {"lattice_angstrom": [[9.567, 5.524, 0.0], [-9.567, 5.524, 0.0], [0.0, 0.0, 49.279]], "sites_fractional": [["Ga", 0.0016, 0.4996, 0.5711], ["Ga", 0.17, 0.8309, 0.5667], ["Ga", 0.0024, 0.0014, 0.5687], ["Ga", 0.1704, 0.3356, 0.5686], ["Ga", 0.336, 0.6662, 0.5695], ["Ga", 0.3346, 0.1633, 0.5703], ["Ga", 0.5043, 0.5023, 0.5728], ["Ga", 0.6714, 0.8355, 0.5615], ["Ga", 0.5005, 0.0026, 0.569], ["Ga", 0.6682, 0.3355, 0.5702], ["Ga", 0.843, 0.6717, 0.5704], ["Ga", 0.8349, 0.1678, 0.5689], ["N", 0.1683, 0.6624, 0.5558], ["N", 0.3362, 0.0008, 0.5553], ["N", 0.1697, 0.1676, 0.5569], ["N", 0.3405, 0.5022, 0.5564], ["N", 0.5022, 0.8353, 0.5568], ["N", 0.5006, 0.3339, 0.5579], ["N", 0.6726, 0.6677, 0.557], ["N", 0.8366, 0.0034, 0.5551], ["N", 0.6676, 0.1687, 0.5562], ["N", 0.836, 0.5016, 0.5576], ["N", 0.0048, 0.8361, 0.5556], ["N", 0.0009, 0.3331, 0.5565], ["Ga", 0.1663, 0.665, 0.5165], ["Ga", 0.3338, 0.0009, 0.5162], ["Ga", 0.1677, 0.1671, 0.5169], ["Ga", 0.3349, 0.5002, 0.517], ["Ga", 0.498, 0.8335, 0.5159], ["Ga", 0.4999, 0.3333, 0.5176], ["Ga", 0.667, 0.6638, 0.5164], ["Ga", 0.8357, 0.0026, 0.5153], ["Ga", 0.6667, 0.1674, 0.5167], ["Ga", 0.834, 0.4998, 0.5173], ["Ga", 0.0002, 0.8334, 0.5163], ["Ga", 0.0004, 0.334, 0.5169], ["N", 0.0, 0.5, 0.5037], ["N", 0.1667, 0.8333, 0.5037], ["N", 0.0, 0.0, 0.5037], ["N", 0.1667, 0.3333, 0.5037], ["N", 0.3333, 0.6667, 0.5037], ["N", 0.3333, 0.1667, 0.5037], ["N", 0.5, 0.5, 0.5037], ["N", 0.6667, 0.8333, 0.5037], ["N", 0.5, 0.0, 0.5037], ["N", 0.6667, 0.3333, 0.5037], ["N", 0.8333, 0.6667, 0.5037], ["N", 0.8333, 0.1667, 0.5037], ["Ga", 0.0, 0.5, 0.464], ["Ga", 0.1667, 0.8333, 0.464], ["Ga", 0.0, 0.0, 0.464], ["Ga", 0.1667, 0.3333, 0.464], ["Ga", 0.3333, 0.6667, 0.464], ["Ga", 0.3333, 0.1667, 0.464], ["Ga", 0.5, 0.5, 0.464], ["Ga", 0.6667, 0.8333, 0.464], ["Ga", 0.5, 0.0, 0.464], ["Ga", 0.6667, 0.3333, 0.464], ["Ga", 0.8333, 0.6667, 0.464], ["Ga", 0.8333, 0.1667, 0.464], ["N", 0.1667, 0.6667, 0.451], ["N", 0.3333, 1.0, 0.451], ["N", 0.1667, 0.1667, 0.451], ["N", 0.3333, 0.5, 0.451], ["N", 0.5, 0.8333, 0.451], ["N", 0.5, 0.3333, 0.451], ["N", 0.6667, 0.6667, 0.451], ["N", 0.8333, 1.0, 0.451], ["N", 0.6667, 0.1667, 0.451], ["N", 0.8333, 0.5, 0.451], ["N", 0.0, 0.8333, 0.451], ["N", 1.0, 0.3333, 0.451], ["Ga", 0.1667, 0.6667, 0.4113], ["Ga", 0.3333, 1.0, 0.4113], ["Ga", 0.1667, 0.1667, 0.4113], ["Ga", 0.3333, 0.5, 0.4113], ["Ga", 0.5, 0.8333, 0.4113], ["Ga", 0.5, 0.3333, 0.4113], ["Ga", 0.6667, 0.6667, 0.4113], ["Ga", 0.8333, 1.0, 0.4113], ["Ga", 0.6667, 0.1667, 0.4113], ["Ga", 0.8333, 0.5, 0.4113], ["Ga", 0.0, 0.8333, 0.4113], ["Ga", 1.0, 0.3333, 0.4113], ["N", 0.0, 0.5, 0.3983], ["N", 0.1667, 0.8333, 0.3983], ["N", 0.0, 0.0, 0.3983], ["N", 0.1667, 0.3333, 0.3983], ["N", 0.3333, 0.6667, 0.3983], ["N", 0.3333, 0.1667, 0.3983], ["N", 0.5, 0.5, 0.3983], ["N", 0.6667, 0.8333, 0.3983], ["N", 0.5, 0.0, 0.3983], ["N", 0.6667, 0.3333, 0.3983], ["N", 0.8333, 0.6667, 0.3983], ["N", 0.8333, 0.1667, 0.3983], ["Ga", 0.0, 0.5, 0.3586], ["Ga", 0.1667, 0.8333, 0.3586], ["Ga", 0.0, 0.0, 0.3586], ["Ga", 0.1667, 0.3333, 0.3586], ["Ga", 0.3333, 0.6667, 0.3586], ["Ga", 0.3333, 0.1667, 0.3586], ["Ga", 0.5, 0.5, 0.3586], ["Ga", 0.6667, 0.8333, 0.3586], ["Ga", 0.5, 0.0, 0.3586], ["Ga", 0.6667, 0.3333, 0.3586], ["Ga", 0.8333, 0.6667, 0.3586], ["Ga", 0.8333, 0.1667, 0.3586], ["N", 0.1667, 0.6667, 0.3456], ["N", 0.3333, 1.0, 0.3456], ["N", 0.1667, 0.1667, 0.3456], ["N", 0.3333, 0.5, 0.3456], ["N", 0.5, 0.8333, 0.3456], ["N", 0.5, 0.3333, 0.3456], ["N", 0.6667, 0.6667, 0.3456], ["N", 0.8333, 1.0, 0.3456], ["N", 0.6667, 0.1667, 0.3456], ["N", 0.8333, 0.5, 0.3456], ["N", 0.0, 0.8333, 0.3456], ["N", 1.0, 0.3333, 0.3456], ["H", 0.3333, 1.0, 0.3249], ["H", 0.1667, 0.1667, 0.3249], ["H", 0.3333, 0.5, 0.3249], ["H", 0.5, 0.8333, 0.3249], ["H", 0.6667, 0.6667, 0.3249], ["H", 0.6667, 0.1667, 0.3249], ["H", 0.8333, 0.5, 0.3249], ["H", 0.0, 0.8333, 0.3249], ["H", 1.0, 0.3333, 0.3249], ["Ga", 0.9962, 0.505, 0.001], ["Ga", 0.1645, 0.8284, 0.9989], ["Ga", 0.9964, 0.0006, 0.9972], ["Ga", 0.1673, 0.3317, 0.0111], ["Ga", 0.3327, 0.6657, 0.0009], ["Ga", 0.3336, 0.1721, 0.0008], ["Ga", 0.5041, 0.5012, 0.0036], ["Ga", 0.6604, 0.8304, 0.9983], ["Ga", 0.5, 0.9998, 0.9978], ["Ga", 0.6654, 0.3392, 0.9979], ["Ga", 0.8353, 0.6726, 0.0012], ["Ga", 0.8339, 0.166, 0.9975], ["N", 0.1671, 0.6655, 0.0137], ["N", 0.3324, 0.0012, 0.0111], ["N", 0.1625, 0.1618, 0.014], ["N", 0.3351, 0.4995, 0.0152], ["N", 0.4976, 0.8344, 0.0128], ["N", 0.5009, 0.3323, 0.0142], ["N", 0.6688, 0.6723, 0.0141], ["N", 0.8288, 0.9977, 0.0115], ["N", 0.6678, 0.1708, 0.0105], ["N", 0.8294, 0.5015, 0.0135], ["N", 0.0037, 0.8397, 0.0124], ["N", 0.9993, 0.3351, 0.0129], ["Ga", 0.1669, 0.667, 0.0529], ["Ga", 0.3336, 0.9993, 0.0517], ["Ga", 0.1658, 0.1621, 0.054], ["Ga", 0.3362, 0.5029, 0.0547], ["Ga", 0.5007, 0.8344, 0.0524], ["Ga", 0.5009, 0.3327, 0.0533], ["Ga", 0.6682, 0.669, 0.0532], ["Ga", 0.8326, 0.9993, 0.0516], ["Ga", 0.6665, 0.1673, 0.0513], ["Ga", 0.8317, 0.4998, 0.0528], ["Ga", 0.0011, 0.8346, 0.0522], ["Ga", 0.9962, 0.3333, 0.0536], ["N", 0.0, 0.5, 0.0657], ["N", 0.1667, 0.8333, 0.0657], ["N", 0.0, 0.0, 0.0657], ["N", 0.1667, 0.3333, 0.0657], ["N", 0.3333, 0.6667, 0.0657], ["N", 0.3333, 0.1667, 0.0657], ["N", 0.5, 0.5, 0.0657], ["N", 0.6667, 0.8333, 0.0657], ["N", 0.5, 0.0, 0.0657], ["N", 0.6667, 0.3333, 0.0657], ["N", 0.8333, 0.6667, 0.0657], ["N", 0.8333, 0.1667, 0.0657], ["Ga", 0.0, 0.5, 0.1054], ["Ga", 0.1667, 0.8333, 0.1054], ["Ga", 0.0, 0.0, 0.1054], ["Ga", 0.1667, 0.3333, 0.1054], ["Ga", 0.3333, 0.6667, 0.1054], ["Ga", 0.3333, 0.1667, 0.1054], ["Ga", 0.5, 0.5, 0.1054], ["Ga", 0.6667, 0.8333, 0.1054], ["Ga", 0.5, 0.0, 0.1054], ["Ga", 0.6667, 0.3333, 0.1054], ["Ga", 0.8333, 0.6667, 0.1054], ["Ga", 0.8333, 0.1667, 0.1054], ["N", 0.1667, 0.6667, 0.1184], ["N", 0.3333, 1.0, 0.1184], ["N", 0.1667, 0.1667, 0.1184], ["N", 0.3333, 0.5, 0.1184], ["N", 0.5, 0.8333, 0.1184], ["N", 0.5, 0.3333, 0.1184], ["N", 0.6667, 0.6667, 0.1184], ["N", 0.8333, 1.0, 0.1184], ["N", 0.6667, 0.1667, 0.1184], ["N", 0.8333, 0.5, 0.1184], ["N", 0.0, 0.8333, 0.1184], ["N", 1.0, 0.3333, 0.1184], ["Ga", 0.1667, 0.6667, 0.1581], ["Ga", 0.3333, 1.0, 0.1581], ["Ga", 0.1667, 0.1667, 0.1581], ["Ga", 0.3333, 0.5, 0.1581], ["Ga", 0.5, 0.8333, 0.1581], ["Ga", 0.5, 0.3333, 0.1581], ["Ga", 0.6667, 0.6667, 0.1581], ["Ga", 0.8333, 1.0, 0.1581], ["Ga", 0.6667, 0.1667, 0.1581], ["Ga", 0.8333, 0.5, 0.1581], ["Ga", 0.0, 0.8333, 0.1581], ["Ga", 1.0, 0.3333, 0.1581], ["N", 0.0, 0.5, 0.1711], ["N", 0.1667, 0.8333, 0.1711], ["N", 0.0, 0.0, 0.1711], ["N", 0.1667, 0.3333, 0.1711], ["N", 0.3333, 0.6667, 0.1711], ["N", 0.3333, 0.1667, 0.1711], ["N", 0.5, 0.5, 0.1711], ["N", 0.6667, 0.8333, 0.1711], ["N", 0.5, 0.0, 0.1711], ["N", 0.6667, 0.3333, 0.1711], ["N", 0.8333, 0.6667, 0.1711], ["N", 0.8333, 0.1667, 0.1711], ["Ga", 0.0, 0.5, 0.2108], ["Ga", 0.1667, 0.8333, 0.2108], ["Ga", 0.0, 0.0, 0.2108], ["Ga", 0.1667, 0.3333, 0.2108], ["Ga", 0.3333, 0.6667, 0.2108], ["Ga", 0.3333, 0.1667, 0.2108], ["Ga", 0.5, 0.5, 0.2108], ["Ga", 0.6667, 0.8333, 0.2108], ["Ga", 0.5, 0.0, 0.2108], ["Ga", 0.6667, 0.3333, 0.2108], ["Ga", 0.8333, 0.6667, 0.2108], ["Ga", 0.8333, 0.1667, 0.2108], ["N", 0.1667, 0.6667, 0.2238], ["N", 0.3333, 1.0, 0.2238], ["N", 0.1667, 0.1667, 0.2238], ["N", 0.3333, 0.5, 0.2238], ["N", 0.5, 0.8333, 0.2238], ["N", 0.5, 0.3333, 0.2238], ["N", 0.6667, 0.6667, 0.2238], ["N", 0.8333, 1.0, 0.2238], ["N", 0.6667, 0.1667, 0.2238], ["N", 0.8333, 0.5, 0.2238], ["N", 0.0, 0.8333, 0.2238], ["N", 1.0, 0.3333, 0.2238], ["H", 0.3333, 1.0, 0.2445], ["H", 0.1667, 0.1667, 0.2445], ["H", 0.3333, 0.5, 0.2445], ["H", 0.5, 0.8333, 0.2445], ["H", 0.6667, 0.6667, 0.2445], ["H", 0.6667, 0.1667, 0.2445], ["H", 0.8333, 0.5, 0.2445], ["H", 0.0, 0.8333, 0.2445], ["H", 1.0, 0.3333, 0.2445], ["O", 0.0222, 0.4986, 0.6086], ["O", 0.6173, 0.8019, 0.9611], ["Sr", 0.5469, 0.708, 0.6394], ["O", 0.1621, 0.3191, 0.8461], ["Ti", 0.7336, 0.5484, 0.9423], ["O", 0.5002, 0.0158, 0.6071], ["O", 0.1392, 0.9718, 0.867], ["Sr", 0.6102, 0.0175, 0.8197], ["O", 0.9652, 0.9846, 0.605], ["O", 0.6152, 0.1635, 0.7801], ["Ti", 0.438, 0.3509, 0.94], ["O", 0.776, 0.813, 0.7448], ["O", 0.4497, 0.9738, 0.9069], ["O", 0.4815, 0.0607, 0.7065], ["Sr", 0.2349, 0.4773, 0.8862], ["O", 0.2874, 0.1996, 0.6805], ["O", 0.2121, 0.8015, 0.7471], ["Ti", 0.126, 0.1838, 0.6955], ["O", 0.4581, 0.2507, 0.9145], ["Sr", 0.8206, 0.8994, 0.6967], ["Sr", 0.2085, 0.9392, 0.6937], ["O", 0.9063, 0.9484, 0.9047], ["O", 0.6248, 0.8742, 0.7829], ["Ti", 0.5382, 0.9181, 0.9295], ["Sr", 0.1377, 0.4972, 0.8154], ["O", 0.1073, 0.4906, 0.7668], ["Sr", 0.4872, 0.9586, 0.7501], ["O", 0.8597, 0.7291, 0.8654], ["O", 0.3699, 0.6751, 0.7378], ["Sr", 0.368, 0.5344, 0.6995], ["O", 0.8676, 0.1827, 0.9612], ["O", 0.3308, 0.2108, 0.9644], ["O", 0.5699, 0.8634, 0.6799], ["O", 0.6983, 0.5738, 0.7972], ["Sr", 0.0549, 0.8997, 0.757], ["O", 0.9848, 0.504, 0.9641], ["O", 0.1606, 0.7964, 0.9624], ["Sr", 0.9644, 0.3453, 0.68], ["O", 0.962, 0.7596, 0.7059], ["O", 0.4466, 0.4134, 0.739], ["Ti", 0.9476, 0.8543, 0.6282], ["O", 0.1452, 0.3383, 0.7126], ["O", 0.181, 0.3571, 0.6057], ["O", 0.7712, 0.078, 0.7372], ["Sr", 0.2855, 0.0083, 0.9359], ["O", 0.4375, 0.5372, 0.8569], ["Sr", 0.8981, 0.1444, 0.8696], ["O", 0.3229, 0.1315, 0.6079], ["O", 0.0662, 0.5621, 0.7111], ["Ti", 0.5343, 0.0042, 0.6768], ["O", 0.5296, 0.5164, 0.6092], ["Ti", 0.3449, 0.3882, 0.8343], ["Ti", 0.1892, 0.6298, 0.7419], ["Sr", 0.8153, 0.8248, 0.8179], ["O", 0.0031, 0.0319, 0.9604], ["O", 0.4716, 0.7336, 0.9146], ["O", 0.8483, 0.687, 0.9639], ["Ti", 0.9921, 0.8623, 0.8871], ["O", 0.3363, 0.4309, 0.9292], ["O", 0.3427, 0.6589, 0.6072], ["Sr", 0.8838, 0.5101, 0.8622], ["O", 0.7191, 0.0215, 0.9196], ["O", 0.4101, 0.2645, 0.8337], ["O", 0.1246, 0.581, 0.8583], ["Sr", 0.5345, 0.6229, 0.7666], ["O", 0.9901, 0.7628, 0.7998], ["O", 0.8018, 0.145, 0.6058], ["O", 0.3735, 0.946, 0.6568], ["O", 0.4972, 0.9921, 0.9604], ["Sr", 0.2615, 0.8075, 0.8757], ["O", 0.6754, 0.323, 0.6084], ["Sr", 0.8436, 0.3032, 0.7622], ["O", 0.2657, 0.1079, 0.776], ["Ti", 0.0475, 0.6495, 0.937], ["O", 0.8792, 0.6932, 0.6072], ["O", 0.145, 0.5897, 0.9197], ["O", 0.9389, 0.0389, 0.7831], ["Ti", 0.2852, 0.9672, 0.6256], ["O", 0.8885, 0.46, 0.8086], ["Sr", 0.7177, 0.5222, 0.6415], ["O", 0.7894, 0.4578, 0.6907], ["Sr", 0.3337, 0.3225, 0.6368], ["O", 0.401, 0.9686, 0.8408], ["Sr", 0.1198, 0.3983, 0.9504], ["O", 0.5302, 0.5124, 0.9669], ["O", 0.3377, 0.618, 0.9654], ["Sr", 0.6443, 0.7365, 0.8803], ["O", 0.1218, 0.9229, 0.6459], ["Ti", 0.6659, 0.1622, 0.6206], ["O", 0.2004, 0.8282, 0.6032], ["O", 0.5186, 0.5012, 0.6679], ["Sr", 0.2002, 0.2734, 0.7599], ["Sr", 0.2286, 0.008, 0.8202], ["O", 0.6548, 0.369, 0.96], ["O", 0.8583, 0.54, 0.7515], ["Sr", 0.7531, 0.2669, 0.9258], ["Ti", 0.8635, 0.5858, 0.7895], ["O", 0.3425, 0.4446, 0.7994], ["Ti", 0.4842, 0.6341, 0.9445], ["O", 0.6137, 0.5757, 0.9211], ["O", 0.0809, 0.8007, 0.9109], ["Ti", 0.9109, 0.5865, 0.7144], ["O", 0.7554, 0.2646, 0.8748], ["O", 0.0089, 0.2273, 0.9151], ["O", 0.8002, 0.7916, 0.6504], ["O", 0.976, 0.1313, 0.6747], ["Sr", 0.5026, 0.1771, 0.8702], ["Sr", 0.5004, 0.2979, 0.7848], ["Ti", 0.9062, 0.0677, 0.9337], ["O", 0.7363, 0.9351, 0.8482], ["O", 0.6774, 0.1615, 0.658], ["O", 0.0775, 0.0483, 0.72], ["Ti", 0.1819, 0.5091, 0.621], ["Sr", 0.5227, 0.3274, 0.7027], ["O", 0.2039, 0.4871, 0.6563], ["Ti", 0.7843, 0.9616, 0.7615], ["O", 0.8558, 0.5335, 0.9195]]}, "structure_after_r2scan": {"lattice_angstrom": [[9.567, 5.524, 0.0], [-9.567, 5.524, 0.0], [0.0, 0.0, 49.279]], "sites_fractional": [["Ga", 0.001, 0.4981, 0.5712], ["Ga", 0.1694, 0.8293, 0.5671], ["Ga", 0.0005, 0.9993, 0.5691], ["Ga", 0.1693, 0.3336, 0.5686], ["Ga", 0.3345, 0.6638, 0.5698], ["Ga", 0.333, 0.1606, 0.5707], ["Ga", 0.5023, 0.4996, 0.573], ["Ga", 0.6707, 0.8342, 0.5623], ["Ga", 0.4996, 0.0011, 0.5691], ["Ga", 0.6669, 0.3336, 0.5707], ["Ga", 0.8417, 0.6697, 0.5707], ["Ga", 0.8342, 0.1669, 0.5693], ["N", 0.1677, 0.661, 0.5558], ["N", 0.3352, 0.999, 0.5553], ["N", 0.1684, 0.1653, 0.557], ["N", 0.3392, 0.5005, 0.5563], ["N", 0.5011, 0.8333, 0.5569], ["N", 0.4992, 0.3312, 0.5579], ["N", 0.6716, 0.6664, 0.5571], ["N", 0.8355, 0.0024, 0.5552], ["N", 0.667, 0.1676, 0.5561], ["N", 0.835, 0.4999, 0.5577], ["N", 0.0039, 0.8344, 0.5558], ["N", 0.0002, 0.3319, 0.5564], ["Ga", 0.1662, 0.6649, 0.5167], ["Ga", 0.3336, 0.0008, 0.5164], ["Ga", 0.1676, 0.1668, 0.5171], ["Ga", 0.3347, 0.5001, 0.5172], ["Ga", 0.4979, 0.8333, 0.5163], ["Ga", 0.4997, 0.3329, 0.5179], ["Ga", 0.6669, 0.6638, 0.5167], ["Ga", 0.8354, 0.0025, 0.5157], ["Ga", 0.6667, 0.1675, 0.517], ["Ga", 0.8338, 0.4996, 0.5176], ["Ga", 0.0002, 0.8333, 0.5167], ["Ga", 0.0002, 0.3338, 0.5171], ["N", 0.0, 0.5, 0.5037], ["N", 0.1667, 0.8333, 0.5037], ["N", 0.0, 0.0, 0.5037], ["N", 0.1667, 0.3333, 0.5037], ["N", 0.3333, 0.6667, 0.5037], ["N", 0.3333, 0.1667, 0.5037], ["N", 0.5, 0.5, 0.5037], ["N", 0.6667, 0.8333, 0.5037], ["N", 0.5, 0.0, 0.5037], ["N", 0.6667, 0.3333, 0.5037], ["N", 0.8333, 0.6667, 0.5037], ["N", 0.8333, 0.1667, 0.5037], ["Ga", 0.0, 0.5, 0.464], ["Ga", 0.1667, 0.8333, 0.464], ["Ga", 0.0, 0.0, 0.464], ["Ga", 0.1667, 0.3333, 0.464], ["Ga", 0.3333, 0.6667, 0.464], ["Ga", 0.3333, 0.1667, 0.464], ["Ga", 0.5, 0.5, 0.464], ["Ga", 0.6667, 0.8333, 0.464], ["Ga", 0.5, 0.0, 0.464], ["Ga", 0.6667, 0.3333, 0.464], ["Ga", 0.8333, 0.6667, 0.464], ["Ga", 0.8333, 0.1667, 0.464], ["N", 0.1667, 0.6667, 0.451], ["N", 0.3333, 1.0, 0.451], ["N", 0.1667, 0.1667, 0.451], ["N", 0.3333, 0.5, 0.451], ["N", 0.5, 0.8333, 0.451], ["N", 0.5, 0.3333, 0.451], ["N", 0.6667, 0.6667, 0.451], ["N", 0.8333, 1.0, 0.451], ["N", 0.6667, 0.1667, 0.451], ["N", 0.8333, 0.5, 0.451], ["N", 0.0, 0.8333, 0.451], ["N", 1.0, 0.3333, 0.451], ["Ga", 0.1667, 0.6667, 0.4113], ["Ga", 0.3333, 1.0, 0.4113], ["Ga", 0.1667, 0.1667, 0.4113], ["Ga", 0.3333, 0.5, 0.4113], ["Ga", 0.5, 0.8333, 0.4113], ["Ga", 0.5, 0.3333, 0.4113], ["Ga", 0.6667, 0.6667, 0.4113], ["Ga", 0.8333, 1.0, 0.4113], ["Ga", 0.6667, 0.1667, 0.4113], ["Ga", 0.8333, 0.5, 0.4113], ["Ga", 0.0, 0.8333, 0.4113], ["Ga", 1.0, 0.3333, 0.4113], ["N", 0.0, 0.5, 0.3983], ["N", 0.1667, 0.8333, 0.3983], ["N", 0.0, 0.0, 0.3983], ["N", 0.1667, 0.3333, 0.3983], ["N", 0.3333, 0.6667, 0.3983], ["N", 0.3333, 0.1667, 0.3983], ["N", 0.5, 0.5, 0.3983], ["N", 0.6667, 0.8333, 0.3983], ["N", 0.5, 0.0, 0.3983], ["N", 0.6667, 0.3333, 0.3983], ["N", 0.8333, 0.6667, 0.3983], ["N", 0.8333, 0.1667, 0.3983], ["Ga", 0.0, 0.5, 0.3586], ["Ga", 0.1667, 0.8333, 0.3586], ["Ga", 0.0, 0.0, 0.3586], ["Ga", 0.1667, 0.3333, 0.3586], ["Ga", 0.3333, 0.6667, 0.3586], ["Ga", 0.3333, 0.1667, 0.3586], ["Ga", 0.5, 0.5, 0.3586], ["Ga", 0.6667, 0.8333, 0.3586], ["Ga", 0.5, 0.0, 0.3586], ["Ga", 0.6667, 0.3333, 0.3586], ["Ga", 0.8333, 0.6667, 0.3586], ["Ga", 0.8333, 0.1667, 0.3586], ["N", 0.1667, 0.6667, 0.3456], ["N", 0.3333, 1.0, 0.3456], ["N", 0.1667, 0.1667, 0.3456], ["N", 0.3333, 0.5, 0.3456], ["N", 0.5, 0.8333, 0.3456], ["N", 0.5, 0.3333, 0.3456], ["N", 0.6667, 0.6667, 0.3456], ["N", 0.8333, 1.0, 0.3456], ["N", 0.6667, 0.1667, 0.3456], ["N", 0.8333, 0.5, 0.3456], ["N", 0.0, 0.8333, 0.3456], ["N", 1.0, 0.3333, 0.3456], ["H", 0.3333, 1.0, 0.3249], ["H", 0.1667, 0.1667, 0.3249], ["H", 0.3333, 0.5, 0.3249], ["H", 0.5, 0.8333, 0.3249], ["H", 0.6667, 0.6667, 0.3249], ["H", 0.6667, 0.1667, 0.3249], ["H", 0.8333, 0.5, 0.3249], ["H", 0.0, 0.8333, 0.3249], ["H", 1.0, 0.3333, 0.3249], ["Ga", 0.9952, 0.5059, 0.0002], ["Ga", 0.1629, 0.8286, 0.9979], ["Ga", 0.9951, 0.9999, 0.9972], ["Ga", 0.167, 0.3324, 0.0105], ["Ga", 0.3307, 0.6653, 0.0009], ["Ga", 0.3331, 0.1729, 0.9997], ["Ga", 0.502, 0.4999, 0.0033], ["Ga", 0.6576, 0.8286, 0.998], ["Ga", 0.4986, 0.9998, 0.9978], ["Ga", 0.6645, 0.3384, 0.9978], ["Ga", 0.8334, 0.6723, 0.0008], ["Ga", 0.8328, 0.1653, 0.9973], ["N", 0.1654, 0.6665, 0.0134], ["N", 0.3306, 0.0012, 0.0109], ["N", 0.1622, 0.1623, 0.0137], ["N", 0.3345, 0.5002, 0.0153], ["N", 0.4959, 0.8338, 0.0129], ["N", 0.5001, 0.332, 0.0141], ["N", 0.6669, 0.6711, 0.0139], ["N", 0.8271, 0.9966, 0.0115], ["N", 0.6672, 0.1705, 0.0107], ["N", 0.8285, 0.5018, 0.0133], ["N", 0.0023, 0.8386, 0.0123], ["N", 0.9988, 0.336, 0.0127], ["Ga", 0.1666, 0.6673, 0.0526], ["Ga", 0.3331, 0.9993, 0.0513], ["Ga", 0.1659, 0.1623, 0.0536], ["Ga", 0.336, 0.5028, 0.0545], ["Ga", 0.5005, 0.8344, 0.0522], ["Ga", 0.5008, 0.3325, 0.053], ["Ga", 0.668, 0.669, 0.0529], ["Ga", 0.8321, 0.9989, 0.0514], ["Ga", 0.6663, 0.1674, 0.0511], ["Ga", 0.8315, 0.4999, 0.0525], ["Ga", 0.0009, 0.8344, 0.0519], ["Ga", 0.9961, 0.3335, 0.0532], ["N", 0.0, 0.5, 0.0657], ["N", 0.1667, 0.8333, 0.0657], ["N", 0.0, 0.0, 0.0657], ["N", 0.1667, 0.3333, 0.0657], ["N", 0.3333, 0.6667, 0.0657], ["N", 0.3333, 0.1667, 0.0657], ["N", 0.5, 0.5, 0.0657], ["N", 0.6667, 0.8333, 0.0657], ["N", 0.5, 0.0, 0.0657], ["N", 0.6667, 0.3333, 0.0657], ["N", 0.8333, 0.6667, 0.0657], ["N", 0.8333, 0.1667, 0.0657], ["Ga", 0.0, 0.5, 0.1054], ["Ga", 0.1667, 0.8333, 0.1054], ["Ga", 0.0, 0.0, 0.1054], ["Ga", 0.1667, 0.3333, 0.1054], ["Ga", 0.3333, 0.6667, 0.1054], ["Ga", 0.3333, 0.1667, 0.1054], ["Ga", 0.5, 0.5, 0.1054], ["Ga", 0.6667, 0.8333, 0.1054], ["Ga", 0.5, 0.0, 0.1054], ["Ga", 0.6667, 0.3333, 0.1054], ["Ga", 0.8333, 0.6667, 0.1054], ["Ga", 0.8333, 0.1667, 0.1054], ["N", 0.1667, 0.6667, 0.1184], ["N", 0.3333, 1.0, 0.1184], ["N", 0.1667, 0.1667, 0.1184], ["N", 0.3333, 0.5, 0.1184], ["N", 0.5, 0.8333, 0.1184], ["N", 0.5, 0.3333, 0.1184], ["N", 0.6667, 0.6667, 0.1184], ["N", 0.8333, 1.0, 0.1184], ["N", 0.6667, 0.1667, 0.1184], ["N", 0.8333, 0.5, 0.1184], ["N", 0.0, 0.8333, 0.1184], ["N", 1.0, 0.3333, 0.1184], ["Ga", 0.1667, 0.6667, 0.1581], ["Ga", 0.3333, 1.0, 0.1581], ["Ga", 0.1667, 0.1667, 0.1581], ["Ga", 0.3333, 0.5, 0.1581], ["Ga", 0.5, 0.8333, 0.1581], ["Ga", 0.5, 0.3333, 0.1581], ["Ga", 0.6667, 0.6667, 0.1581], ["Ga", 0.8333, 1.0, 0.1581], ["Ga", 0.6667, 0.1667, 0.1581], ["Ga", 0.8333, 0.5, 0.1581], ["Ga", 0.0, 0.8333, 0.1581], ["Ga", 1.0, 0.3333, 0.1581], ["N", 0.0, 0.5, 0.1711], ["N", 0.1667, 0.8333, 0.1711], ["N", 0.0, 0.0, 0.1711], ["N", 0.1667, 0.3333, 0.1711], ["N", 0.3333, 0.6667, 0.1711], ["N", 0.3333, 0.1667, 0.1711], ["N", 0.5, 0.5, 0.1711], ["N", 0.6667, 0.8333, 0.1711], ["N", 0.5, 0.0, 0.1711], ["N", 0.6667, 0.3333, 0.1711], ["N", 0.8333, 0.6667, 0.1711], ["N", 0.8333, 0.1667, 0.1711], ["Ga", 0.0, 0.5, 0.2108], ["Ga", 0.1667, 0.8333, 0.2108], ["Ga", 0.0, 0.0, 0.2108], ["Ga", 0.1667, 0.3333, 0.2108], ["Ga", 0.3333, 0.6667, 0.2108], ["Ga", 0.3333, 0.1667, 0.2108], ["Ga", 0.5, 0.5, 0.2108], ["Ga", 0.6667, 0.8333, 0.2108], ["Ga", 0.5, 0.0, 0.2108], ["Ga", 0.6667, 0.3333, 0.2108], ["Ga", 0.8333, 0.6667, 0.2108], ["Ga", 0.8333, 0.1667, 0.2108], ["N", 0.1667, 0.6667, 0.2238], ["N", 0.3333, 1.0, 0.2238], ["N", 0.1667, 0.1667, 0.2238], ["N", 0.3333, 0.5, 0.2238], ["N", 0.5, 0.8333, 0.2238], ["N", 0.5, 0.3333, 0.2238], ["N", 0.6667, 0.6667, 0.2238], ["N", 0.8333, 1.0, 0.2238], ["N", 0.6667, 0.1667, 0.2238], ["N", 0.8333, 0.5, 0.2238], ["N", 0.0, 0.8333, 0.2238], ["N", 1.0, 0.3333, 0.2238], ["H", 0.3333, 1.0, 0.2445], ["H", 0.1667, 0.1667, 0.2445], ["H", 0.3333, 0.5, 0.2445], ["H", 0.5, 0.8333, 0.2445], ["H", 0.6667, 0.6667, 0.2445], ["H", 0.6667, 0.1667, 0.2445], ["H", 0.8333, 0.5, 0.2445], ["H", 0.0, 0.8333, 0.2445], ["H", 1.0, 0.3333, 0.2445], ["O", 0.0197, 0.494, 0.6084], ["O", 0.6081, 0.7968, 0.9613], ["Sr", 0.5337, 0.6914, 0.6411], ["O", 0.1358, 0.2902, 0.844], ["Ti", 0.7284, 0.5426, 0.9425], ["O", 0.5008, 0.0135, 0.6067], ["O", 0.0366, 0.9555, 0.8579], ["Sr", 0.5757, 0.9763, 0.82], ["O", 0.9581, 0.9793, 0.6049], ["O", 0.5906, 0.133, 0.7816], ["Ti", 0.4303, 0.3516, 0.9375], ["O", 0.759, 0.7904, 0.7449], ["O", 0.4492, 0.9721, 0.9076], ["O", 0.4662, 0.041, 0.7067], ["Sr", 0.1947, 0.4323, 0.885], ["O", 0.279, 0.1818, 0.6799], ["O", 0.1932, 0.7731, 0.7491], ["Ti", 0.1166, 0.1633, 0.6949], ["O", 0.4391, 0.2435, 0.9122], ["Sr", 0.8093, 0.8839, 0.6978], ["Sr", 0.194, 0.917, 0.6941], ["O", 0.8848, 0.9243, 0.9072], ["O", 0.5984, 0.8467, 0.7823], ["Ti", 0.5369, 0.9158, 0.9303], ["Sr", 0.1237, 0.4783, 0.8147], ["O", 0.0899, 0.4572, 0.7661], ["Sr", 0.4688, 0.9313, 0.7502], ["O", 0.8259, 0.6914, 0.8688], ["O", 0.3535, 0.6509, 0.7382], ["Sr", 0.3609, 0.5119, 0.7013], ["O", 0.8678, 0.1818, 0.9612], ["O", 0.3324, 0.2112, 0.9635], ["O", 0.5604, 0.8525, 0.6802], ["O", 0.6853, 0.5543, 0.798], ["Sr", 0.0395, 0.8804, 0.7577], ["O", 0.983, 0.5067, 0.9635], ["O", 0.1534, 0.7977, 0.9612], ["Sr", 0.9592, 0.3299, 0.6804], ["O", 0.9475, 0.738, 0.7058], ["O", 0.4314, 0.3908, 0.7389], ["Ti", 0.9368, 0.8482, 0.6285], ["O", 0.1352, 0.3178, 0.7117], ["O", 0.1793, 0.352, 0.6055], ["O", 0.7562, 0.0549, 0.7385], ["Sr", 0.2824, 0.0085, 0.9348], ["O", 0.403, 0.5065, 0.8575], ["Sr", 0.8806, 0.1067, 0.869], ["O", 0.3166, 0.1252, 0.608], ["O", 0.0552, 0.5443, 0.7108], ["Ti", 0.5231, 0.9909, 0.6768], ["O", 0.5248, 0.5103, 0.6092], ["Ti", 0.3202, 0.3603, 0.8339], ["Ti", 0.1727, 0.6036, 0.7425], ["Sr", 0.8232, 0.8165, 0.8219], ["O", 0.0021, 0.0278, 0.9606], ["O", 0.4666, 0.731, 0.9149], ["O", 0.8382, 0.6861, 0.9637], ["Ti", 0.9627, 0.8413, 0.8859], ["O", 0.3248, 0.43, 0.9284], ["O", 0.3394, 0.652, 0.6072], ["Sr", 0.8733, 0.4918, 0.8603], ["O", 0.7168, 0.021, 0.9206], ["O", 0.3884, 0.2391, 0.8343], ["O", 0.1125, 0.5598, 0.8579], ["Sr", 0.5233, 0.5998, 0.7679], ["O", 0.977, 0.7397, 0.8], ["O", 0.8034, 0.1484, 0.606], ["O", 0.3626, 0.9319, 0.6564], ["O", 0.4954, 0.9923, 0.9608], ["Sr", 0.2714, 0.7734, 0.879], ["O", 0.6708, 0.3192, 0.6085], ["Sr", 0.8224, 0.2748, 0.7648], ["O", 0.2441, 0.0868, 0.7769], ["Ti", 0.0435, 0.6502, 0.9354], ["O", 0.8735, 0.6888, 0.6075], ["O", 0.1373, 0.5839, 0.9187], ["O", 0.9158, 0.0094, 0.7847], ["Ti", 0.2747, 0.9603, 0.6264], ["O", 0.8732, 0.4382, 0.8083], ["Sr", 0.7148, 0.5156, 0.6429], ["O", 0.7791, 0.4389, 0.6905], ["Sr", 0.3275, 0.3145, 0.6374], ["O", 0.3747, 0.9464, 0.8443], ["Sr", 0.1101, 0.3934, 0.9498], ["O", 0.5177, 0.5078, 0.9668], ["O", 0.3258, 0.6141, 0.9655], ["Sr", 0.6087, 0.6951, 0.8791], ["O", 0.1106, 0.912, 0.6459], ["Ti", 0.6628, 0.1584, 0.6209], ["O", 0.1972, 0.8234, 0.6033], ["O", 0.5128, 0.4873, 0.6683], ["Sr", 0.1837, 0.2559, 0.7598], ["Sr", 0.2067, 0.9891, 0.8217], ["O", 0.656, 0.3672, 0.96], ["O", 0.8417, 0.5156, 0.7515], ["Sr", 0.7544, 0.2634, 0.9252], ["Ti", 0.8478, 0.5649, 0.7895], ["O", 0.3274, 0.421, 0.7992], ["Ti", 0.4707, 0.6279, 0.9449], ["O", 0.5958, 0.5498, 0.9211], ["O", 0.0881, 0.8049, 0.9064], ["Ti", 0.8982, 0.5654, 0.7147], ["O", 0.7519, 0.252, 0.8758], ["O", 0.0053, 0.2138, 0.9143], ["O", 0.7885, 0.7819, 0.6504], ["O", 0.9674, 0.1137, 0.674], ["Sr", 0.4995, 0.1633, 0.87], ["Sr", 0.4787, 0.271, 0.7852], ["Ti", 0.9008, 0.0579, 0.9339], ["O", 0.7012, 0.9, 0.8492], ["O", 0.6645, 0.15, 0.6582], ["O", 0.0662, 0.0262, 0.7192], ["Ti", 0.1785, 0.5023, 0.6211], ["Sr", 0.5129, 0.3074, 0.7027], ["O", 0.2036, 0.4778, 0.656], ["Ti", 0.7635, 0.9347, 0.7627], ["O", 0.8542, 0.5358, 0.9194]]}, "definitions": "The barrier for holes is the channel's valence edge less the insulator's, and that for electrons is the insulator's conduction edge less the channel's. By our own rule, the glass's valence edge passes over one filled level for every 20 anions, which in oxides usually puts it 0.2 to 0.7 eV under the highest, and with nitrogen can put it further. Its conduction edge passes over up to as many empty levels that are spread over fewer than ten atoms.", "run_times": ["r²SCAN and HSE06 on the channel's crystal (4 atoms): 11 s on 16 vCPUs (Intel Xeon).", "melt, quench and vibrations of the glass with PET-MAD, 6 runs (103 atoms): 1,849 to 2,406 s each on 4 vCPUs (AMD EPYC).", "r²SCAN relaxation of the glass in the DFT code, 6 runs (103 atoms): 170 to 1,278 s each on 16 vCPUs (AMD EPYC, Intel Xeon).", "levels of the glass in the DFT code, once with HSE06 and twice with dielectric-dependent PBE0, 6 runs (103 atoms): 339 to 687 s each on 16 vCPUs (AMD EPYC, Intel Xeon).", "melt and quench of the insulator on the channel with PET-MAD, 10 runs (285 atoms): 785 to 4,150 s each on 16 vCPUs (AMD EPYC, Intel Xeon).", "r²SCAN relaxation of the stack in the DFT code, 10 runs (375 atoms): 524 to 1,068 s each on 16 vCPUs (AMD EPYC, Intel Xeon)."]}